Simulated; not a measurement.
{"formula": "Ni2Mn3V(PO4)6", "space_group": "P1", "property": "band gap and magnetic moments under pressure", "method": {"name": "r²SCAN+U (U = 2.4 eV on Ni, 1.7 eV on Mn and 1 eV on V), from cells of slightly less and more volume with the shape and atoms relaxed, at 0 K", "program": "dft", "known_error": "In our tests of r²SCAN on nine mostly stiff crystals without moments, the gap's dE/d ln V was on average 1.0 eV from the measured one and its dE/dP 7 meV per GPa, though a soft crystal's error per GPa can be many times that, and those tests say nothing of a magnet's slopes."}, "notes": ["The remaining notes are on the crystal's structure and ground state.", "In our tests on oxides, the gap in r²SCAN with a U missed measured ones by 0.5 eV on average, and was about as often too wide as too narrow.", "r²SCAN+U can choose the wrong magnetic order, or give one to a crystal that really has none.", "With a U, an order of the d orbitals can distort a crystal far more than it really does."], "caution": "Some of these results are doubtful; see the notes after them.", "structure": {"cell": {"a": 8.205, "b": 8.419, "c": 8.422, "alpha": 119.93, "beta": 90.02, "gamma": 118.47}, "sites": [["Ni", "1a", 0, 0, 0], ["Ni", "1a", 0.4991, 0.9918, 0.4964], ["Mn", "1a", 0.135, 0.7087, 0.8563], ["Mn", "1a", 0.3608, 0.2832, 0.6421], ["Mn", "1a", 0.8561, 0.2787, 0.1405], ["V", "1a", 0.6435, 0.7117, 0.3595], ["P", "1a", 0.0443, 0.7781, 0.5355], ["P", "1a", 0.2474, 0.4965, 0.0409], ["P", "1a", 0.4567, 0.213, 0.2543], ["P", "1a", 0.545, 0.7972, 0.7549], ["P", "1a", 0.7475, 0.4922, 0.9559], ["P", "1a", 0.9523, 0.1991, 0.4526], ["O", "1a", 0.0461, 0.8137, 0.7354], ["O", "1a", 0.0846, 0.316, 0.0614], ["O", "1a", 0.1173, 0.1734, 0.4865], ["O", "1a", 0.188, 0.6251, 0.0089], ["O", "1a", 0.2435, 0.9419, 0.5466], ["O", "1a", 0.2586, 0.0552, 0.1005], ["O", "1a", 0.3066, 0.3687, 0.8794], ["O", "1a", 0.3805, 0.8215, 0.8152], ["O", "1a", 0.4085, 0.6707, 0.2406], ["O", "1a", 0.449, 0.1738, 0.4165], ["O", "1a", 0.5115, 0.4463, 0.3337], ["O", "1a", 0.525, 0.5895, 0.7019], ["O", "1a", 0.5634, 0.8326, 0.5887], ["O", "1a", 0.5871, 0.3087, 0.7581], ["O", "1a", 0.6139, 0.1784, 0.1773], ["O", "1a", 0.6726, 0.6019, 0.114], ["O", "1a", 0.7484, 0.984, 0.9171], ["O", "1a", 0.7515, 0.0096, 0.4251], ["O", "1a", 0.8197, 0.3764, 0.9976], ["O", "1a", 0.8883, 0.8169, 0.4948], ["O", "1a", 0.9087, 0.6815, 0.948], ["O", "1a", 0.9375, 0.1644, 0.2501], ["O", "1a", 0.9752, 0.4076, 0.6066], ["O", "1a", 0.9901, 0.5484, 0.3769]], "relaxed_in": "r²SCAN+U (U = 2.4 eV on Ni, 1.7 eV on Mn and 1 eV on V)", "starting_structure": "a calculated one from the Materials Project"}, "values": {"gap_slope_with_pressure_meV_per_GPa": null, "gap_slope_with_log_volume_eV": null, "least_direct_gap_slope_with_log_volume_eV": 0.05, "log_moment_slope_with_log_volume": 0.24, "hydrostatic_bulk_modulus_GPa": 143}, "ground_state": {"method": "r²SCAN+U", "program": "dft", "energy_above_hull_meV_per_atom": 54, "band_gap_eV": 0.84, "magnetic_order": "ferrimagnetic"}, "notes_on_the_results": {"notes": ["With 2% less and more volume (steps of 0.02 in ln V), and the shape and atoms relaxed, in the same magnetic order, the pressure changes by +3.02 and −2.72 GPa, which is a bulk modulus of 143 GPa. Each 1% of volume changes a by 0.30%, b by 0.43% and c by 0.28%, and the angles too.", "The r²SCAN+U gap changes by +20 meV when squeezed and by −36 meV when stretched. Those make no single slope. The squeezed side alone gives a dE/d ln V of −1.01 eV and the stretched side −1.79, and neither counts as a result.", "The least direct gap changes by −4 meV when squeezed and by −2 meV when stretched, so its dE/d ln V is 0.05 eV and its dE/dP is −0.3 meV per GPa. The two sides differ, so that slope is rough.", "The integral of the spin density's size, which is 0.47 μB per atom, changes by −0.45% when squeezed and by +0.50% when stretched, so d ln m/d ln V is 0.24. The net moment doesn't change.", "A slope of under 1 eV in the volume is within the method's error, so even its sign is unsure.", "The remaining notes are on the crystal's structure and ground state.", "The crystal's relaxation began in space group R3 with 36 atoms in the primitive cell, and didn't keep that symmetry.", "In rougher runs, whose k-points may differ, another magnetic order lies only 3.7 meV per Ni or Mn or V atom above the one that is given, and has a gap in r²SCAN+U that is about 0.3 eV wider."]}, "run_times": {"this_property": ["r²SCAN+U relaxation in a fixed cell, 11 runs (36 atoms, 5×5×5 k-mesh, spin-polarised): from 6.5 min (5 steps) to 14 min (8 steps) on 16 vCPUs (AMD EPYC), summing to 2.0 h.", "r²SCAN+U single point with band energies, 3 runs (36 atoms, 5×5×5 k-mesh, bands at 51 k-points, spin-polarised): 2.3 to 2.8 min each on 16 vCPUs (AMD EPYC), summing to 7.7 min.", "Together these used 34 vCPU-hours."]}}